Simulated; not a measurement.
{"formula": "Ca3YPt8", "space_group": "R3m", "property": "orbital make-up of the electronic states", "method": {"name": "r²SCAN, with Löwdin's projections of the states", "program": "our DFT code", "known_error": "In our tests on 61 crystals, our DFT code and VASP agreed within 0.05 eV on a centre and 1 point on a share nine times in ten, but another choice of orbitals often changes a share by 10 to 60% of itself, and typically moves a centre by 0.1 eV, or by 0.3 for an early metal's d and 0.7 for a metal's p."}, "notes": ["Our DFT code projects the states on free atoms' orbitals, made orthogonal by Löwdin's method, and our own script averages over energy, so counts and shares are approximate.", "A shell's centre is the mean energy of the middle 80% of its filled states, over all its element's atoms, and its marks are the means around their 10% and 90% points. Its count includes its share of the bonds, so a formally empty shell has one too.", "Energies are from the Fermi level, and states are counted down to −12 eV, or −17 for Y 4d. A shell may have gaps between its marks, so its centre is a mean and needn't be a level. Weight in a distant band can pull a mark far out, and the centre too.", "Densities of states are of both spins, and are converged to about 5%, except beside narrow peaks and in dips. Those at the Fermi level are averaged over about 0.1 eV, so beside a steep edge they take in its tail.", "The rest of the states lies in shells that aren't named, such as most elements' outer s, or in no orbital, as between the atoms. Most metals' empty p shells aren't projected on, so their neighbours' counts and shares take in part of that weight.", "The empty d shell of Ca is projected on for the shares, and not for the counts.", "The d shells of Ca and Y are wide enough to take in part of the neighbours' states, so their weight in the filled states and at the Fermi level can be too high.", "These states are calculated without spin–orbit coupling, which would split Pt 5d."], "values": {"filled_shells": {"Y 4d": {"electrons_per_atom": 2.1, "centre_eV": -3.19, "lower_mark_eV": -5.8, "upper_mark_eV": -0.3}, "Pt 5d": {"electrons_per_atom": 9.1, "centre_eV": -3.45, "lower_mark_eV": -5.5, "upper_mark_eV": -1.4}}, "states_at_the_fermi_level_per_eV_per_atom": 0.87, "mean_states_per_eV_per_atom_in_ranges_from_the_fermi_level": {"−1.5 to 0 eV": 0.57, "−0.3 to 0 eV": 0.72, "0 to 0.3 eV": 0.61, "0 to 1.5 eV": 0.44}, "shares_at_the_fermi_level_percent": {"Pt 5d": 51, "Ca 3d": 11, "Y 4d": 10, "the rest": 28}, "states_at_the_fermi_level_per_eV_per_atom_of_its_element": {"Ca 3d": 0.39, "Y 4d": 1.03, "Pt 5d": 0.67}}, "structure": {"cell": {"a": 5.41, "c": 26.5}, "sites": [["Ca", "3a", 0, 0, 0], ["Ca", "3a", 0, 0, 0.1239], ["Ca", "3a", 0, 0, 0.4957], ["Y", "3a", 0, 0, 0.6217], ["Pt", "3a", 0, 0, 0.3105], ["Pt", "3a", 0, 0, 0.8104], ["Pt", "9b", 0.1657, 0.8343, 0.8946], ["Pt", "9b", 0.1674, 0.8326, 0.3928]], "relaxed_in": "r²SCAN", "starting_structure": "a calculated one from the Alexandria database"}, "ground_state": {"method": "r²SCAN", "program": "our DFT code", "energy_above_hull_meV_per_atom": 14, "magnetic_order": "none"}, "notes_on_the_results": {"notes": ["Within 1.5 eV of the Fermi level the density of states, per eV and atom and averaged over about 0.1 eV, is highest (1.13) at −1.45 eV. Within 1.5 eV of the Fermi level it is lowest (0.26) at the upper end of that range."]}, "run_times": {"this_property": ["Our DFT code, r²SCAN single point with density of states, 2 runs (12 atoms, 8×8×8 k-mesh, 14×14×14 k-mesh for the density of states): 45 to 53 s each on 16 vCPUs (AMD EPYC).", "Of these, the runs added for the analysis of the shells (methods run: r²SCAN) used 12 vCPU-minutes.", "Of these, the runs added for the analysis of the Fermi level (methods run: r²SCAN) used 14 vCPU-minutes.", "A calculation may also rest on runs that weren't added for it."]}}